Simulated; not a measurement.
{"formula": "CaCoP", "space_group": "P4/nmm", "property": "optical response and colour of a metal", "method": {"name": "r²SCAN+rVV10", "program": "dft", "known_error": "In our tests on 21 metals, its reflectance near 633 nm missed the measured one by 4 percentage points in the median, but by 19 to 28 in copper, TiN and AuAl₂, and in an earlier test by 38 in VN."}, "notes": ["The spectrum is that of independent particles, without local fields or spin–orbit coupling. The free electrons' damping isn't calculated, but taken as 0.1 eV. The transitions between bands are smeared by 0.1 eV, and their lifetimes, which would smooth peaks and dips, are left out.", "A reflectance is a flat surface's at normal incidence, and the colour is that of its mirror reflection in daylight. They and ε are means over polarisations. The film is free-standing and has that mean ε, and the sunlight is AM1.5G. The sphere is far smaller than the wavelength, and a value for a range is a mean over photon energy.", "These are the figures of the magnetic order that is given, and can change much with that order. The plasma energy and colour can be far off if the moments are false. Local fields would change ε most for light polarised perpendicular to its layers.", "The lowest plasmon is taken as the first energy at which ε₁ rises through zero with an ε₂ under 2, or under 5 if that zero is sharp. The strongest peak of energy loss can lie far higher. Over 8 eV ε₁ often grazes zero, so the plasmon can be many eV wide, and another zero could have counted. Its energy hasn't been tested against measurement.", "The remaining notes are on the crystal's structure and ground state.", "r²SCAN puts the magnetic metals Cr, Fe and Co too low in energy beside many of their compounds, so one that has been made can seem unstable, most of all where that element is among its competing phases.", "r²SCAN+rVV10 can give a metal moments that are too large, or that the real one lacks, and can choose the wrong order."], "caution": "The crystal's structure or ground state is in some doubt; see the notes after the results.", "structure": {"origin_choice": 2, "cell": {"a": 3.755, "c": 7.96}, "sites": [["Ca", "2c", 0.25, 0.25, 0.3029], ["Co", "2a", 0.75, 0.25, 0], ["P", "2c", 0.25, 0.25, 0.8533]], "relaxed_in": "r²SCAN+rVV10", "starting_structure": "a calculated one from the Alexandria database"}, "values": {"unscreened_plasma_energy_of_free_electrons_eV": 2.84, "least_unscreened_plasma_energy_over_polarisations_eV": 2.37, "polarisation_of_plasmon_and_onset": "across c", "lowest_plasmon_eV": 15.96, "interband_onset_eV": null, "reflectance_percent": {"450 nm": 40, "550 nm": 48, "633 nm": 47, "650 nm": 46}, "permittivity_at_633_nm": {"ε1": 0.42, "ε2": 12}, "interband_ε2": {"0.5 eV": 42, "0.75 eV": 43, "1 eV": 34, "1.25 eV": 20, "1.5 eV": 13, "2 eV": 12, "3 eV": 5.9, "5 eV": 6.3}, "colour_CIELAB": {"L*": 75, "a*": -4, "b*": 8, "C*": 9}, "sunlight_absorbed_by_an_opaque_piece_percent": 46, "daylight_through_a_10_nm_film_percent": 37, "width_of_hyperbolic_range_eV": 0.0, "absorption_of_a_small_sphere_in_water_um2_per_um3": {"400 to 700 nm": 28, "700 to 1350 nm": 8.7}, "mean_interband_ε2_from_800_to_2500_nm": 31}, "ground_state": {"method": "r²SCAN+rVV10", "program": "dft", "energy_above_hull_meV_per_atom": 97, "magnetic_order": "ferromagnetic", "kind_of_order_is_decided_in_this_method": false}, "notes_on_the_results": {"notes": ["The free electrons' plasma energy is 2.84 eV (3.0 across c and 2.4 along c). The plasmon is given for light polarised across c, where the crystal conducts best. That polarisation's ε₁ first rises through zero at 0.47 eV, but with an ε₂ of 39 that is too damped to count as a plasmon. The lowest zero that is sharp, or has little loss, is the plasmon at 15.96 eV. By axis, the lowest plasmons are: none under 8 eV (a zero at 0.47 eV is too damped) across c and 6.27 eV (a zero at 0.31 eV is too damped) along c.", "Up to 8 eV, the mean ε₂ of the transitions between bands has local peaks of 43 at 0.7 eV, 6.5 at 5.2 eV and 4.8 at 7.0 eV. For light polarised across c, the ε₂ of the transitions between bands is already over 1 at 0.3 eV, the lowest energy that is looked at, so no onset is given. A clear window, in which it stays under 1 just above the plasmon, is looked for only where the plasmon lies under 5 eV.", "At 633 nm, by axis, ε is 2.6 + 14i across c and −4.0 + 7.5i along c. Depending on the polarisation, it reflects 45% across c and 52% along c, a contrast of 7 points.", "Between 0.5 and 5 eV, a small sphere of it in water absorbs with its most prominent peak at 3.92 eV, where its cross-section for each volume is 54 μm² per μm³ and ε is −1.1 + 4.3i for the polarisation that absorbs most. The sphere's plasmon needs ε₁ near −3.5 and a small ε₂.", "From 2.68 eV to 4.06 eV, ε₁ is negative for one polarisation and positive for another, and that is the widest of several such stretches. But to count as hyperbolic it has to be larger in size than ε₂ in both, and no such range is 0.05 eV wide. Within that stretch it comes nearest at 2.92 eV, where ε is −3.1 + 8.1i across c and 1.5 + 2.9i along c.", "The remaining notes are on the crystal's structure and ground state.", "The magnetic order is undecided, since the lowest states are too close to rank with confidence."]}, "run_times": {"this_property": ["r²SCAN+rVV10 single point with independent-particle optics (6 atoms, 800 k-points, 400-point k-mesh for the optics, 88 bands, k·p interpolation between the k-points, spin-polarised): 81 s on 4 vCPUs (AMD EPYC)."]}}